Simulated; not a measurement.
{"formula": "BeGeAsP", "space_group": "I2_12_12_1", "property": "band gap's change with temperature", "method": {"name": "the non-adiabatic theory of Allen, Heine and Cardona, with r²SCAN's electrons and harmonic phonons from displaced atoms in a supercell, and a learned potential's thermal expansion", "program": "VASP 6.6.1, with our DFT code for the Born charges, the electronic permittivity and the expansion's effect on the gap; UPET 0.3.1 for the learned potentials; phonopy 4.13.0 to test the phonons; and our own scripts for the force constants, the longest polar waves, Fröhlich's estimate and the expansion", "known_error": "In our tests on tetrahedral group IV, III–V and II–VI semiconductors, 12 slopes near 300 K were typically 12% off measurement, mostly too gentle, and 15 zero-point shifts 40% off (most against the values in Miglio et al., arXiv:2011.12765), mostly too large in size, but other crystals may err far more: in LiH the method missed nearly all of the gap's measured fall from 0 to 300 K."}, "notes": ["Each shift, and each change of the cell, is from the static crystal, whose atoms are at rest. A band edge's shift is positive upward in energy. The edges' wave vectors are the ground state's, and a real or warm crystal may order its valleys otherwise. Excitons, spin–orbit coupling and the phonons' anharmonicity are left out.", "The thermal expansion is by the quasi-harmonic approximation to first order, in the learned potential PET-OMAD, on a structure that the potential relaxed and DFT didn't. Its strains are put on the cell that is given, and DFT gives their effect on the gap.", "Such potentials' expansions are typically 10 to 20% off measurement, and sometimes far more, and they often err on which axis expands more.", "The phonons were calculated in one supercell, of 64 atoms and with one wave vector for its electrons, and interpolated to a mesh of 14×14×14, with a correction for longer polar waves.", "Fröhlich's binding, αħω, is what the field of the polar phonons alone would give a carrier at its band edge, and is only for comparison. Its mass is the square of the mean of √m over directions and over the edge's bands, a polar phonon's energy from the edge.", "A band edge's k is in the reciprocal vectors of the cell that is given.", "The gap at 300 K is the ground state's gap plus the shift, so it has that gap's error."], "structure": {"cell": {"a": 5.284, "b": 5.297, "c": 10.628}, "sites": [["Be", "4c", 0, 0.25, 0.1184], ["Ge", "4c", 0, 0.25, 0.6221], ["As", "4a", 0.2182, 0, 0.25], ["P", "4b", 0.25, 0.4777, 0]], "relaxed_in": "r²SCAN", "starting_structure": "a calculated one from the Open Quantum Materials Database"}, "values": {"slope_at_300_K_meV_per_K": -0.26, "zero_point_shift_meV": -60, "shift_at_300_K_meV": -109, "change_from_0_to_300_K_meV": -49, "band_gap_at_300_K_in_r²SCAN_eV": 0.86, "by_vibrations_at_a_fixed_lattice": {"slope_at_300_K_meV_per_K": -0.27, "zero_point_shift_meV": -70, "shift_at_300_K_meV": -119}, "by_thermal_expansion": {"slope_at_300_K_meV_per_K": 0.01, "zero_point_shift_meV": 10, "shift_at_300_K_meV": 11}, "valence_edge_at_a_fixed_lattice": {"at": "Γ", "slope_at_300_K_meV_per_K": 0.11, "zero_point_shift_meV": 30, "shift_at_300_K_meV": 50}, "conduction_edge_at_a_fixed_lattice": {"at": "a point near k = (0, 0, 0.89)", "slope_at_300_K_meV_per_K": -0.16, "zero_point_shift_meV": -41, "shift_at_300_K_meV": -69}, "frohlich_coupling": {"hole": 0.1, "electron": 0.11}, "frohlich_binding_meV": {"hole": 5, "electron": 5}, "frohlich_mass_m_e": {"hole": 0.37, "electron": 0.37}, "mean_electronic_permittivity": 10.3, "mean_static_permittivity": 11.5, "mean_polar_phonon_meV": 43, "mean_phonon_meV": 37, "rms_displacement_along_one_axis_pm": {"Be": {"0 K": 6.6, "300 K": 8.9}, "P": {"0 K": 4.7, "300 K": 7.5}, "Ge": {"0 K": 3.9, "300 K": 7.5}, "As": {"0 K": 3.9, "300 K": 7.4}}, "volume_change_in_a_learned_potential_percent": {"0 K": 0.74, "300 K": 1.03}, "axes_change_at_300_K_in_a_learned_potential_percent": {"a": 0.5, "b": 0.28, "c": 0.25}}, "ground_state": {"method": "r²SCAN", "program": "our DFT code", "energy_above_hull_meV_per_atom": 8, "band_gap_eV": 0.97, "magnetic_order": "none"}, "notes_on_the_results": {"notes": ["A second learned potential, PET-MAD, gives its own expansion, likewise of a structure that it relaxed, which moves the gap by +11 meV at 0 K and +14 meV at 300 K, with a slope of +0.025 meV/K.", "Halving that mesh moves the shifts at 0 and 300 K by 4 and 1 meV, and the slope by 0.01 meV/K.", "In VASP's runs for the vibrations, the gap between the wave vectors of the ground state's edges is 0.97 eV before any shift.", "The remaining notes are on the crystal's structure and ground state.", "At its size, the gap in r²SCAN is typically 20 to 40% too narrow, by our tests, and can be under half the real one."]}, "run_times": {"this_property": ["Our DFT code, r²SCAN single point, 8 runs (8 atoms): from 10 s to 12 s (both of those: 245 k-points) on 4 vCPUs (AMD EPYC), summing to 90 s.", "Our DFT code, r²SCAN DFPT permittivity and Born charges with their ground state (8 atoms, 144 k-points, 9×9×9 k-mesh for the density and further k-points of its own for the field's response): 38 s on 16 vCPUs (AMD EPYC).", "The learned potential PET-OMAD, relaxation, and quasi-harmonic phonons in supercells (8-atom unit cell): 64 s on 4 vCPUs (AMD EPYC).", "Our DFT code, r²SCAN single point with band energies, 7 runs (8 atoms, bands at 33 k-points): from 10 s to 14 s (both of those: 128 k-points) on 4 vCPUs (AMD EPYC), summing to 78 s.", "The learned potential PET-MAD, relaxation, and quasi-harmonic phonons in supercells (8-atom unit cell): 1.7 min on 4 vCPUs (AMD EPYC).", "Our DFT code, r²SCAN single point with band energies (8 atoms, 144 k-points, bands at 1 k-point): 8 s on 4 vCPUs (AMD EPYC)."]}}